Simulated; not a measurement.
{"conductor": "Cu (fcc)", "boundary": "Σ3 (112)[1-10] symmetric tilt boundary", "disorientation_deg": 60.0, "guest": "Ru", "series": ["The resistance that guests add to the Σ3 (112)[1-10] symmetric tilt boundary of Cu (fcc)", "The resistance that Ru adds to conductors' grain boundaries"], "method": "Landauer transmission at zero bias between two semi-infinite perfect crystals, from plane-wave PAW DFT in our DFT code, in r²SCAN, PBEsol and LAK (the meta-GGA of Lebeda, Aschebrock and Kümmel), all on one structure. The junction's potential comes from a slab of 79 atoms, with about 15 Å or more of each crystal, k-points that span 38 Å or more, a Gaussian smearing of 0.1 eV and no search for lower electronic states. Each crystal's potential comes from a bulk run of its own. The plane waves fade out smoothly around 450 eV in r²SCAN, 360 eV in PBEsol and 570 eV in LAK. The conductance per area, G, is averaged over the electrons' energies at 300 K, with the atoms at rest, and is summed over 1,292 inequivalent k-points in r²SCAN, which the program refined. With G₁ and G₂ the perfect crystals' ballistic conductances, the specific resistance is 1/G − (1/G₁ + 1/G₂)/2, a formula that takes the arriving electrons' directions to be randomised. 1 fΩ m² is 10⁻¹⁵ Ω m². Those sizes and methods are of the cell with 6.39 guests per nm². The clean boundary has the same cutoffs, in its own repeat.", "structure_found_by": "The clean boundary is flat, ordered and at 0 K. 1,000 trials on interatomic potentials, ranked by the learned potential PET-MAD, proposed its forms. r²SCAN relaxed the best in a periodic bicrystal, whose boundaries are about 21 Å apart, and this is the lowest that ended soundly, or the simplest that ties with it. It was then set between two perfect crystals at r²SCAN's lattice, which were held at the offset of that bicrystal's grains, and r²SCAN relaxed the 27 Å between them again, in a slab with about 7 Å or more of each. At 1.6 guests per nm², a learned potential proposed the guest's sites, r²SCAN relaxed 7 of them, and the lowest sound one was taken. Each denser cell starts from that site in a smaller repeat, with no new search, so it needn't be the lowest form at its coverage, and whether it would form wasn't calculated. Every cell was relaxed as a bicrystal with guests at one of its two boundaries, whose grains could part and slide, and then between perfect crystals as the clean one was. The guests are an ordered array, and not a random one. The dilute guest had no moment over 0.1 μB, so no cell has spin.", "tests": "On 15 ordered grain boundaries in 11 conductors, 25 Å of each crystal in the slab changed the resistance by at most 0.5%. Relaxing a region about 10 Å thicker around each of those boundaries changed its resistance by at most 2%. As a second code, SIESTA with TBtrans repeated 200 of our smaller ordered boundaries in PBEsol, on the same structures and by the same formula. Of those, 95 had a guest, and 183 were drawn at random. It gave no result on 2 more. Our DFT code's whole resistance differed from SIESTA's by a median 1.3%, and by at most 20%. In seven null tests, in which the guest was the host's own atom in a shaken supercell, the resistance came within 1.5% of the clean boundary's, and our margin for a real change is twice that. Without the refined run, what the guests add in the main method moved by a median 0.2% of the clean boundary's resistance, and by at most 3%, in 51 cells of 19 cases. A null test at copper's coherent twin was then 3.6% off, so without that run the margin is 7% at a boundary that reflects under a tenth.", "lab_check": "We found no usable measurement of what a known amount of an impurity adds to a boundary's resistance. On elemental metals' clean boundaries this method missed its lab check, as in earlier studies, since real polycrystals resisted up to several times as much.", "the_dilute_site": {"about": "In r²SCAN, PBEsol and RPBE, on r²SCAN's structures, scaled to each method's lattice, at a fixed length and at 0 K. A negative energy favours the boundary over the guest's lowest site in the bulk. In 20 tests, twice the area moved such an energy by about 0.04 eV on average (3 to 6% of the mean size), and by 0.2 eV at most. The lab check above isn't of these energies.", "sort": "in place of Cu", "distance_from_the_boundary's_plane_A": 3.22, "segregation_energy_eV": {"r²SCAN": -0.08, "PBEsol": -0.08, "RPBE": -0.03}}, "by_coverage": [{"guests_per_nm2": 1.6, "guests'_spacing_along_their_rows_and_between_those_A": [8.0, 7.8], "doubts": ["Some of these results are doubtful; see the notes after them."], "results": {"r²SCAN": {"specific_resistance_fOhm_m2": 0.316, "conductance_per_fOhm_m2": 0.8306, "perfect_crystal's_ballistic_conductance_per_fOhm_m2": 1.13, "percent_of_channels_reflected": 26.3, "program's_estimate_of_the_k_sum's_error_in_the_conductance_percent": 0.7}, "PBEsol": {"specific_resistance_fOhm_m2": 0.315, "conductance_per_fOhm_m2": 0.8321, "perfect_crystal's_ballistic_conductance_per_fOhm_m2": 1.13, "percent_of_channels_reflected": 26.2, "program's_estimate_of_the_k_sum's_error_in_the_conductance_percent": 0.7}, "LAK": {"specific_resistance_fOhm_m2": 0.32, "conductance_per_fOhm_m2": 0.827, "perfect_crystal's_ballistic_conductance_per_fOhm_m2": 1.12, "percent_of_channels_reflected": 26.5, "program's_estimate_of_the_k_sum's_error_in_the_conductance_percent": 0.5}}, "clean_boundary's_specific_resistance_fOhm_m2": {"r²SCAN": 0.105, "PBEsol": 0.104, "LAK": 0.109}, "added_resistance_fOhm_m2": {"r²SCAN": 0.211, "PBEsol": 0.211, "LAK": 0.211}, "added_as_percent_of_the_clean": {"r²SCAN": 201, "PBEsol": 203, "LAK": 193}, "agreement": "All 3 methods with a value have it raise the resistance, by 193% to 203%.", "in_r²SCAN": {"guest's_neighbours_within_1.25_times_its_shortest_bonds_A": {"Cu": [2.49, 2.49, 2.52, 2.55, 2.55, 2.58, 2.58, 2.67, 2.67, 2.71, 2.71, 2.78, 2.88]}, "widening_over_the_clean_boundary_A": 0.01, "grains'_slide_from_the_start_A": 0.04, "largest_change_in_a_distance_under_3.5_A_from_the_start_A": 0.03, "guest's_Bader_charge_e": -0.21}, "notes_on_the_results": {"doubts": ["In r²SCAN and PBEsol and LAK this cell or the clean one lacks the second, refined self-consistent run, so their difference is less sure."]}}, {"guests_per_nm2": 3.19, "guests'_spacing_along_their_rows_and_between_those_A": [5.1, 6.2], "doubts": ["Some of these results are doubtful; see the notes after them."], "results": {"r²SCAN": {"specific_resistance_fOhm_m2": 0.581, "conductance_per_fOhm_m2": 0.6809, "perfect_crystal's_ballistic_conductance_per_fOhm_m2": 1.13, "percent_of_channels_reflected": 39.5, "program's_estimate_of_the_k_sum's_error_in_the_conductance_percent": 0.6}, "PBEsol": {"specific_resistance_fOhm_m2": 0.573, "conductance_per_fOhm_m2": 0.6851, "perfect_crystal's_ballistic_conductance_per_fOhm_m2": 1.13, "percent_of_channels_reflected": 39.3, "program's_estimate_of_the_k_sum's_error_in_the_conductance_percent": 0.5}, "LAK": {"specific_resistance_fOhm_m2": 0.586, "conductance_per_fOhm_m2": 0.6775, "perfect_crystal's_ballistic_conductance_per_fOhm_m2": 1.12, "percent_of_channels_reflected": 39.7, "program's_estimate_of_the_k_sum's_error_in_the_conductance_percent": 0.6}}, "clean_boundary's_specific_resistance_fOhm_m2": {"r²SCAN": 0.105, "PBEsol": 0.104, "LAK": 0.109}, "added_resistance_fOhm_m2": {"r²SCAN": 0.476, "PBEsol": 0.469, "LAK": 0.477}, "added_as_percent_of_the_clean": {"r²SCAN": 453, "PBEsol": 451, "LAK": 437}, "agreement": "All 3 methods with a value have it raise the resistance, by 437% to 453%.", "in_r²SCAN": {"guest's_neighbours_within_1.25_times_its_shortest_bonds_A": {"Cu": [2.5, 2.5, 2.5, 2.53, 2.53, 2.57, 2.57, 2.68, 2.68, 2.73, 2.73, 2.78, 2.89]}, "widening_over_the_clean_boundary_A": 0.04, "grains'_slide_from_the_start_A": 0.03, "largest_change_in_a_distance_under_3.5_A_from_the_start_A": 0.17, "guest's_Bader_charge_e": -0.21}, "notes_on_the_results": {"doubts": ["In r²SCAN and PBEsol and LAK this cell or the clean one lacks the second, refined self-consistent run, so their difference is less sure."]}}, {"guests_per_nm2": 6.39, "guests'_spacing_along_their_rows_and_between_those_A": [2.5, 6.2], "doubts": ["Some of these results are doubtful; see the notes after them."], "results": {"r²SCAN": {"specific_resistance_fOhm_m2": 0.488, "conductance_per_fOhm_m2": 0.7278, "perfect_crystal's_ballistic_conductance_per_fOhm_m2": 1.13, "percent_of_channels_reflected": 35.5, "program's_estimate_of_the_k_sum's_error_in_the_conductance_percent": 0.5}, "PBEsol": {"specific_resistance_fOhm_m2": 0.479, "conductance_per_fOhm_m2": 0.7329, "perfect_crystal's_ballistic_conductance_per_fOhm_m2": 1.13, "percent_of_channels_reflected": 35.1, "program's_estimate_of_the_k_sum's_error_in_the_conductance_percent": 0.4}, "LAK": {"specific_resistance_fOhm_m2": 0.498, "conductance_per_fOhm_m2": 0.7214, "perfect_crystal's_ballistic_conductance_per_fOhm_m2": 1.13, "percent_of_channels_reflected": 35.9, "program's_estimate_of_the_k_sum's_error_in_the_conductance_percent": 0.4}}, "clean_boundary's_specific_resistance_fOhm_m2": {"r²SCAN": 0.105, "PBEsol": 0.104, "LAK": 0.109}, "added_resistance_fOhm_m2": {"r²SCAN": 0.383, "PBEsol": 0.375, "LAK": 0.389}, "added_as_percent_of_the_clean": {"r²SCAN": 364, "PBEsol": 361, "LAK": 356}, "agreement": "All 3 methods with a value have it raise the resistance, by 356% to 364%.", "in_r²SCAN": {"guest's_neighbours_within_1.25_times_its_shortest_bonds_A": {"Cu": [2.52, 2.52, 2.53, 2.6, 2.6, 2.69, 2.69, 2.77, 2.77, 2.77, 2.92], "Ru": [2.53, 2.53]}, "widening_over_the_clean_boundary_A": 0.09, "grains'_slide_from_the_start_A": 0.06, "largest_change_in_a_distance_under_3.5_A_from_the_start_A": 0.17, "guest's_Bader_charge_e": -0.15}, "notes_on_the_results": {"doubts": ["In r²SCAN and PBEsol and LAK this cell or the clean one lacks the second, refined self-consistent run, so their difference is less sure."]}}], "the_boundary": {"about": "In r²SCAN, for the clean boundary in the periodic bicrystal. A bond joins atoms within 3.05 Å. An atom is disturbed if its neighbours lie, as a root mean square, over a tenth of the shortest bond from their places in either grain.", "lattice_constants_A": [3.576, 3.576, 3.576], "energy_J_m2": 0.663, "excess_volume_A3_per_A2": 0.1, "repeat's_area_A2": 15.7, "the_boundary's_plane_is": "no mirror or glide plane", "disturbed_atoms_per_nm2": 57.5, "net_bonds_missing_per_nm2": 6.4, "shortest_distances_A": {"bicrystal": {"Cu–Cu": 2.41}, "bulk": {"Cu–Cu": 2.53}}}, "structure_at_6.39_guests_per_nm2": {"guest's_place_among_the_atoms_between_counted_from_0": 23, "repeat_in_the_plane_A": [[2.5284, 0.0, 0.0], [0.0, 6.1932, 0.0]], "lower_crystal": {"fills_the_heights_below_A": 7.477, "vectors_A": [[-2.5284, 0.0, 0.0], [0.0, -6.1932, 0.0], [1.2642, -2.0644, 0.7299]], "atoms_A": [["Cu", -0.002, 2.554, 10.761]]}, "atoms_between_A": [["Cu", -0.002, 4.621, 7.841], ["Cu", 1.262, 2.558, 8.571], ["Cu", -0.002, 0.496, 9.299], ["Cu", 1.262, 4.624, 10.027], ["Cu", -0.002, 2.562, 10.761], ["Cu", 1.262, 0.499, 11.486], ["Cu", -0.002, 4.629, 12.21], ["Cu", 1.262, 2.566, 12.956], ["Cu", -0.002, 0.506, 13.671], ["Cu", 1.262, 4.632, 14.389], ["Cu", -0.002, 2.571, 15.161], ["Cu", 1.262, 0.514, 15.849], ["Cu", -0.002, 4.636, 16.56], ["Cu", 1.263, 2.578, 17.391], ["Cu", -0.002, 0.527, 18.012], ["Cu", 1.263, 4.644, 18.717], ["Cu", -0.002, 2.626, 19.701], ["Cu", 1.263, 0.499, 20.132], ["Cu", 1.262, 4.355, 21.104], ["Cu", 1.262, 2.115, 22.095], ["Cu", -0.002, 0.013, 22.19], ["Cu", -0.002, 3.931, 23.252], ["Cu", 1.262, 5.792, 24.214], ["Ru", -0.002, 1.754, 24.534], ["Cu", 1.262, 3.781, 25.547], ["Cu", -0.002, 5.84, 26.332], ["Cu", 1.262, 1.717, 26.906], ["Cu", -0.002, 3.774, 27.73], ["Cu", 1.262, 5.838, 28.474], ["Cu", -0.002, 1.706, 29.137], ["Cu", 1.262, 3.76, 29.909], ["Cu", -0.002, 5.831, 30.645], ["Cu", 1.262, 1.698, 31.351], ["Cu", -0.002, 3.76, 32.09], ["Cu", 1.262, 5.824, 32.827], ["Cu", -0.002, 1.694, 33.545], ["Cu", 1.262, 3.752, 34.279]], "upper_crystal": {"fills_the_heights_above_A": 34.644, "vectors_A": [[2.5284, 0.0, 0.0], [0.0, 6.1932, 0.0], [-1.2642, 2.0644, 0.7299]], "atoms_A": [["Cu", -0.002, 3.752, 32.089]]}}, "run_times": ["r²SCAN relaxation between two leads, in our DFT code (57 atoms): 13 s on one H200.", "r²SCAN relaxation of a bicrystal and its third vector, in our DFT code, 4 runs (116 to 232 atoms): 184 to 1,035 s each on 32 vCPUs (AMD EPYC, AMD EPYC 9755, Intel Xeon).", "r²SCAN relaxation between two leads, in our DFT code, 3 runs (57 to 228 atoms): 141 to 488 s each on 32 vCPUs (AMD EPYC, Intel Xeon).", "r²SCAN transmission in our DFT code, 2 runs (158 to 316 atoms): 104 to 199 s each on one H100.", "PBEsol transmission in our DFT code, 3 runs (79 to 316 atoms): 60 to 206 s each on one H100.", "LAK transmission in our DFT code, 2 runs (158 to 316 atoms): 131 to 397 s each on one H100.", "r²SCAN transmission in our DFT code, 2 runs (79 atoms): 447 to 612 s each on 32 vCPUs (AMD EPYC, AMD EPYC 9755).", "LAK transmission in our DFT code, 2 runs (79 atoms): 373 to 575 s each on 32 vCPUs (AMD EPYC).", "r²SCAN relaxation of a bicrystal and its third vector, in our DFT code, 2 runs (58 atoms): 71 to 117 s each on 16 vCPUs (AMD EPYC).", "PBEsol transmission in our DFT code (79 atoms): 851 s on 32 vCPUs (AMD EPYC)."]}